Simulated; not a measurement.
{"series": "Ions by the loss of C5Me5 from Ir(C5Me5)(CO)ₙ, in the gas", "what_changes": "the number of CO ligands, n", "about": "These values are gathered from the members' own records, and the series may have further members that aren't given here. A pair of members is compared in the methods that have both. The methods disagree on it if two put it in opposite orders, each by more than any stated margin, and it's otherwise too close to tell if one is within that margin. Signs are counted likewise. A percentage is null where the mean size is within the margin. Agreement between methods doesn't show that they're right.", "quantities": [{"quantity": "the threshold at 0 K of dissociative attachment, with the electron on what is lost, in eV", "methods_and_checks": ["A threshold is the least energy that an electron has to bring for the parts at rest, with no barrier or resonance calculated, and a negative one means that the step gives out energy. Single points in PySCF, in a triple-zeta basis with diffuse functions (quadruple zeta for CCSD(T)), on ωB97X-D3(BJ) structures, with a shared spin–orbit shift and, unless the value is vertical, zero-point energy. A member may never have been made. Each ion has the lowest form that any start reached. Other isomers weren't searched for, and may lie lower. Thresholds of attachment aren't checked against measurements."], "members": [{"member": "e⁻ + Ir(C5Me5) → Ir + C5Me5⁻", "note": "The methods disagree on the spin of Ir(C5Me5): the singlet is lower in B2GP-PLYP-D3(BJ), by up to 0.15 eV. The relaxed Ir(C5Me5) is taken as the triplet in every method. The spin–orbit shift, which is only rough for a transition metal's ions, is 0.30 eV for this value.", "ωB97M-V": 1.71, "PBE0-D3(BJ)": 1.81, "r²SCAN-D4": 2.06, "B2GP-PLYP-D3(BJ)": 2.05}, {"member": "e⁻ + Ir(C5Me5)(CO) → Ir(CO) + C5Me5⁻", "note": "The singlet of Ir(C5Me5)(CO) lies too close to its triplet to be sure of its spin.", "ωB97M-V": 2.01, "PBE0-D3(BJ)": 2.1, "r²SCAN-D4": 2.16, "B2GP-PLYP-D3(BJ)": 2.21}, {"member": "e⁻ + Ir(C5Me5)(CO)2 → Ir(CO)2 + C5Me5⁻", "ωB97M-V": 2.8, "PBE0-D3(BJ)": 2.95, "r²SCAN-D4": 2.92, "B2GP-PLYP-D3(BJ)": 3.26}], "agreement": {"margin": 0.05, "all methods": {"on_each_member's_sign": {"agree": 3, "disagree": 0}, "on_each_pair's_order": {"agree": 3, "disagree": 0}}, "PBE0-D3(BJ) against ωB97M-V": {"on_each_member's_sign": {"agree": 3, "disagree": 0}, "on_each_pair's_order": {"agree": 3, "disagree": 0}, "mean_difference": 0.113, "mean_absolute_difference_as_percent_of_the_mean_size": 5.2, "mean_absolute_difference_in_changes_between_members_as_percent_of_their_mean_size": 5.5}, "r²SCAN-D4 against ωB97M-V": {"on_each_member's_sign": {"agree": 3, "disagree": 0}, "on_each_pair's_order": {"agree": 3, "disagree": 0}, "mean_difference": 0.207, "mean_absolute_difference_as_percent_of_the_mean_size": 9.5, "mean_absolute_difference_in_changes_between_members_as_percent_of_their_mean_size": 21.1}, "B2GP-PLYP-D3(BJ) against ωB97M-V": {"on_each_member's_sign": {"agree": 3, "disagree": 0}, "on_each_pair's_order": {"agree": 3, "disagree": 0}, "mean_difference": 0.333, "mean_absolute_difference_as_percent_of_the_mean_size": 15.3, "mean_absolute_difference_in_changes_between_members_as_percent_of_their_mean_size": 23.9}}}, {"quantity": "the threshold at 0 K of dissociative ionisation, in eV", "methods_and_checks": ["A threshold is the least energy that an electron has to bring for the parts at rest, with no barrier or resonance calculated, and a negative one means that the step gives out energy. Single points in PySCF, in a triple-zeta basis with diffuse functions (quadruple zeta for CCSD(T)), on ωB97X-D3(BJ) structures, with a shared spin–orbit shift and, unless the value is vertical, zero-point energy. A member may never have been made. Each ion has the lowest form that any start reached. Other isomers weren't searched for, and may lie lower. The check that follows covers only the members that are marked as within it. On 16 measured thresholds of dissociative ionisation (of halomethanes, three hydrides and three carbonyls), ωB97M-V is off by a mean of 0.25 eV (2.1%), which passes the limit of 3% that was set beforehand, as do its trends."], "members": [{"member": "e⁻ + Ir(C5Me5) → Ir⁺ + C5Me5 + 2 e⁻", "note": "The methods disagree on the spin of Ir(C5Me5): the singlet is lower in B2GP-PLYP-D3(BJ), by up to 0.15 eV. The relaxed Ir(C5Me5) is taken as the triplet in every method. The methods disagree on the spin of Ir⁺: the triplet is lower in ωB97M-V, by up to 0.13 eV. The relaxed Ir⁺ is taken as the quintet in every method.", "ωB97M-V": 11.83, "PBE0-D3(BJ)": 11.86, "r²SCAN-D4": 12.05, "B2GP-PLYP-D3(BJ)": 12.18}, {"member": "e⁻ + Ir(C5Me5)(CO) → Ir(CO)⁺ + C5Me5 + 2 e⁻", "note": "The singlet of Ir(C5Me5)(CO) lies too close to its triplet to be sure of its spin.", "ωB97M-V": 11.68, "PBE0-D3(BJ)": 11.87, "r²SCAN-D4": 12.05, "B2GP-PLYP-D3(BJ)": 12.28}, {"member": "e⁻ + Ir(C5Me5)(CO)2 → Ir(CO)2⁺ + C5Me5 + 2 e⁻", "note": "The triplet of Ir(CO)2⁺ lies too close to its singlet to be sure of its spin.", "ωB97M-V": 12.55, "PBE0-D3(BJ)": 12.6, "r²SCAN-D4": 12.58, "B2GP-PLYP-D3(BJ)": 13.1}], "agreement": {"margin": 0.05, "all methods": {"on_each_member's_sign": {"agree": 3, "disagree": 0}, "on_each_pair's_order": {"agree": 2, "disagree": 1}}, "PBE0-D3(BJ) against ωB97M-V": {"on_each_member's_sign": {"agree": 3, "disagree": 0}, "on_each_pair's_order": {"agree": 2, "disagree": 0, "too_close_to_tell": 1}, "mean_difference": 0.09, "mean_absolute_difference_as_percent_of_the_mean_size": 0.7, "mean_absolute_difference_in_changes_between_members_as_percent_of_their_mean_size": 18.4}, "r²SCAN-D4 against ωB97M-V": {"on_each_member's_sign": {"agree": 3, "disagree": 0}, "on_each_pair's_order": {"agree": 2, "disagree": 0, "too_close_to_tell": 1}, "mean_difference": 0.207, "mean_absolute_difference_as_percent_of_the_mean_size": 1.7, "mean_absolute_difference_in_changes_between_members_as_percent_of_their_mean_size": 39.1}, "B2GP-PLYP-D3(BJ) against ωB97M-V": {"on_each_member's_sign": {"agree": 3, "disagree": 0}, "on_each_pair's_order": {"agree": 2, "disagree": 1}, "mean_difference": 0.5, "mean_absolute_difference_as_percent_of_the_mean_size": 4.2, "mean_absolute_difference_in_changes_between_members_as_percent_of_their_mean_size": 28.7}}}, {"quantity": "the threshold at 0 K of dissociative attachment, with the electron on what remains, in eV", "methods_and_checks": ["A threshold is the least energy that an electron has to bring for the parts at rest, with no barrier or resonance calculated, and a negative one means that the step gives out energy. Single points in PySCF, in a triple-zeta basis with diffuse functions (quadruple zeta for CCSD(T)), on ωB97X-D3(BJ) structures, with a shared spin–orbit shift and, unless the value is vertical, zero-point energy. A member may never have been made. Each ion has the lowest form that any start reached. Other isomers weren't searched for, and may lie lower. Thresholds of attachment aren't checked against measurements."], "members": [{"member": "e⁻ + Ir(C5Me5) → Ir⁻ + C5Me5", "note": "The methods disagree on the spin of Ir(C5Me5): the singlet is lower in B2GP-PLYP-D3(BJ), by up to 0.15 eV. The relaxed Ir(C5Me5) is taken as the triplet in every method.", "ωB97M-V": 1.58, "PBE0-D3(BJ)": 1.6, "r²SCAN-D4": 1.62, "B2GP-PLYP-D3(BJ)": 1.87}, {"member": "e⁻ + Ir(C5Me5)(CO) → Ir(CO)⁻ + C5Me5", "note": "The singlet of Ir(C5Me5)(CO) lies too close to its triplet to be sure of its spin.", "ωB97M-V": 2.38, "PBE0-D3(BJ)": 2.11, "r²SCAN-D4": 2.05, "B2GP-PLYP-D3(BJ)": 2.04}, {"member": "e⁻ + Ir(C5Me5)(CO)2 → Ir(CO)2⁻ + C5Me5", "ωB97M-V": 2.44, "PBE0-D3(BJ)": 2.1, "r²SCAN-D4": 1.82, "B2GP-PLYP-D3(BJ)": 2.21}], "agreement": {"margin": 0.05, "all methods": {"on_each_member's_sign": {"agree": 3, "disagree": 0}, "on_each_pair's_order": {"agree": 2, "disagree": 1}}, "PBE0-D3(BJ) against ωB97M-V": {"on_each_member's_sign": {"agree": 3, "disagree": 0}, "on_each_pair's_order": {"agree": 2, "disagree": 0, "too_close_to_tell": 1}, "mean_difference": -0.197, "mean_absolute_difference_as_percent_of_the_mean_size": 9.8, "mean_absolute_difference_in_changes_between_members_as_percent_of_their_mean_size": 41.9}, "r²SCAN-D4 against ωB97M-V": {"on_each_member's_sign": {"agree": 3, "disagree": 0}, "on_each_pair's_order": {"agree": 2, "disagree": 1}, "mean_difference": -0.303, "mean_absolute_difference_as_percent_of_the_mean_size": 15.5, "mean_absolute_difference_in_changes_between_members_as_percent_of_their_mean_size": 76.7}, "B2GP-PLYP-D3(BJ) against ωB97M-V": {"on_each_member's_sign": {"agree": 3, "disagree": 0}, "on_each_pair's_order": {"agree": 3, "disagree": 0}, "mean_difference": -0.0933, "mean_absolute_difference_as_percent_of_the_mean_size": 13.4, "mean_absolute_difference_in_changes_between_members_as_percent_of_their_mean_size": 73.3}}}]}